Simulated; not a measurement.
{"formula": "MnIr3Zn2", "space_group": "Cmmm", "property": "electric field gradients and quadrupole couplings", "method": {"name": "r²SCAN", "program": "dft", "known_error": "These runs use the DFT code's usual PAW data, as the ground state did."}, "notes": ["The gradients are for atoms at rest. Vzz is the tensor's principal value of largest size. A coupling is the size of eQVzz/h, for the isotope's tabulated quadrupole moment Q (Stone, IAEA, INDC(NDS)-0833, 2021). A site's number counts its element's sites in the structure's order.", "Spin–orbit coupling is left out, which can move the gradients at and beside Ir. In our tests it moved some heavy elements' by next to nothing, and Bi's in Bi₂Se₃ by over half.", "The gradients are those of the magnetic state, whose order, uneven filling of the orbitals or slight distortion can give a site a gradient or an asymmetry that the structure's symmetry forbids. Where it makes a site's atoms differ, the largest is given. An NQR line leaves out the hyperfine field of that order, which would split it.", "The remaining notes are on the crystal's structure and ground state.", "r²SCAN can give a metal moments that are too large, or that the real one lacks, and can choose the wrong order."], "caution": "Some of these results are doubtful; see the notes after them.", "values": {"sites": {"Mn": {"Vzz_1e21_V_per_m2": -0.39, "asymmetry": 0.51, "isotope": "55Mn", "quadrupole_coupling_size_MHz": 3.1, "highest_NQR_line_MHz": 0.887}, "Ir1": {"Vzz_1e21_V_per_m2": 4.58, "asymmetry": 0.25, "Vzz_axis": "along b", "isotope": "191Ir", "quadrupole_coupling_size_MHz": 90.3, "highest_NQR_line_MHz": 45.6}, "Ir2": {"Vzz_1e21_V_per_m2": -2.93, "asymmetry": 0.65, "Vzz_axis": "towards a neighbouring Zn", "isotope": "191Ir", "quadrupole_coupling_size_MHz": 57.7, "highest_NQR_line_MHz": 30.8}, "Zn1": {"Vzz_1e21_V_per_m2": 0.71, "asymmetry": 0.81, "isotope": "67Zn", "quadrupole_coupling_size_MHz": 2.09, "highest_NQR_line_MHz": 0.57}, "Zn2": {"Vzz_1e21_V_per_m2": 0.99, "asymmetry": 0.9, "isotope": "67Zn", "quadrupole_coupling_size_MHz": 2.91, "highest_NQR_line_MHz": 0.783}, "Zn3": {"Vzz_1e21_V_per_m2": 0.81, "asymmetry": 0.5, "isotope": "67Zn", "quadrupole_coupling_size_MHz": 2.39, "highest_NQR_line_MHz": 0.686}}}, "structure": {"cell": {"a": 4.255, "b": 12.753, "c": 5.983}, "sites": [["Mn", "4i", 0, 0.1647, 0], ["Ir", "4k", 0, 0, 0.2488], ["Ir", "8n", 0, 0.3315, 0.2478], ["Zn", "2b", 0.5, 0, 0], ["Zn", "2c", 0.5, 0, 0.5], ["Zn", "4j", 0, 0.1664, 0.5]], "relaxed_in": "r²SCAN", "starting_structure": "a calculated one from the Alexandria database"}, "ground_state": {"method": "r²SCAN", "program": "dft", "energy_above_hull_meV_per_atom": 25, "magnetic_order": "antiferromagnetic"}, "notes_on_the_results": {"notes": ["By Löwdin's projections in the DFT code, Ir1's d orbitals hold 8.33 electrons, and dxy + dx²−y² − (dxz + dyz)/2 − dz² is +0.11, with z along the axis of Vzz; Ir2's d orbitals hold 8.29 electrons, and dxy + dx²−y² − (dxz + dyz)/2 − dz² is −0.08, with z along the axis of Vzz. These counts move charge from anions to cations, so they compare only between sites with like neighbours, and to about 0.03 electron. A positive imbalance makes Vzz more positive, but uneven p orbitals, which aren't counted, often outweigh it.", "The gradient at Ir1 and Ir2 is less sure than the known error says.", "At Mn, Zn1, Zn2 and Zn3, a coarser mesh of k-points may change the gradient by up to a quarter, or by 0.04 × 10²¹ V/m² where it is small.", "Where the asymmetry is near 1, Vzz's sign and axis say little."]}, "run_times": {"this_property": ["r²SCAN single point with electric field gradients (24 atoms, 576 k-points, spin-polarised): 9.0 min on 16 vCPUs (Intel Xeon).", "r²SCAN single point with electric field gradients on a coarser k-mesh as a check (24 atoms, 288 k-points, spin-polarised): 2.0 min on 16 vCPUs (Intel Xeon).", "r²SCAN single point (24 atoms, 288 k-points, spin-polarised): 70 s on 16 vCPUs (AMD EPYC).", "Together these used 3.3 vCPU-hours."]}}